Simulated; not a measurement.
{"formula": "La", "space_group": "Im-3m", "property": "magnetic moments under pressure", "method": {"name": "r²SCAN, from cells of slightly less and more volume with the shape and atoms relaxed, at 0 K", "program": "dft", "known_error": "In our tests of r²SCAN on three strongly magnetic metals, the net moment's fall with pressure was within 12% of the measured one in two of them, but three times too small in YFe₂, and in 29 crystals whose d ln m/d ln V was 1 or more, another meta-GGA found no magnetic order in half, and typically differed by a factor of two in the rest."}, "caution": "Some of these results are doubtful; see the notes after them.", "structure": {"cell": {"a": 4.246}, "sites": [["La", "2a", 0, 0, 0]], "relaxed_in": "r²SCAN", "starting_structure": "a calculated one from the Materials Project"}, "values": {"log_moment_slope_with_log_volume": -0.2, "hydrostatic_bulk_modulus_GPa": 26.1}, "measured": ["Measured on La (hexagonal, P63/mmc): bulk modulus 24.29 GPa.", "Measured on La (P63/mmc): bulk modulus 28 GPa (293 K, adiabatic).", "Measured on La (P63/mmc): bulk modulus 28.4 GPa (polycrystal, 300 K)."], "ground_state": {"method": "r²SCAN", "program": "dft", "energy_above_hull_meV_per_atom": 102, "magnetic_order": "ferromagnetic"}, "notes_on_the_results": {"notes": ["With 2% less and more volume (steps of 0.02 in ln V), and the shape and atoms relaxed, in the same magnetic order, the pressure changes by +0.54 and −0.51 GPa, which is a bulk modulus of 26.1 GPa.", "The integral of the spin density's size, which is 0.56 μB per atom, changes by +0.30% when squeezed and by −0.50% when stretched, so d ln m/d ln V is −0.20. The net moment changes by +0.002 and −0.003 μB per formula unit.", "In this method a strain lowers the structure's energy, so it is mechanically unstable, and these results are for it with its symmetry kept.", "The remaining notes are on the crystal's structure and ground state.", "Another structure of this formula, a measured one (COD 9008525) in space group P6_3/mmc, lies 102 meV per atom below the crystal.", "DFT often gives a metal weak moments that the real one lacks, so this one's may not be real."]}, "run_times": {"this_property": ["r²SCAN relaxation in a fixed cell, 3 runs (1 atom, 18×18×18 k-mesh, spin-polarised, 1 step): 8 to 9 s each on 4 vCPUs (AMD EPYC), summing to 25 s."]}}